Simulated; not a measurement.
{"formula": "Cu7As", "space_group": "Pmmn", "property": "plasma frequency and Fermi velocity", "method": {"name": "r²SCAN+rVV10", "program": "The DFT code and BoltzTraP2 26.3.1", "known_error": "In our tests on 28 metals, its plasma frequencies missed the measured ones by 13% in the median and were mostly too high, most of all in the magnets Fe and FeSn, at 1.7 and 2.6 times the measured."}, "notes": ["BoltzTraP2 interpolated the bands from 1330 irreducible k-points. The sums over the Fermi surface are at 300 K, without spin–orbit coupling. The plasma frequency is Drude's, unscreened. All electrons are taken to have one mean free path λ, which isn't calculated. Correlations that make electrons heavier are left out."], "values": {"plasma_frequency_eV": 5.93, "rms_fermi_velocity_1e5_m_per_s": 7.44, "resistivity_times_mean_free_path_1e-16_ohm_m2": 11.2, "lowest_plasma_frequency_eV": 3.41, "highest_plasma_frequency_eV": 7.27, "resistivity_times_mean_free_path_along_best_axis_1e-16_ohm_m2": 7.13, "resistivity_times_mean_free_path_along_worst_axis_1e-16_ohm_m2": 33.1}, "structure": {"origin_choice": 2, "cell": {"a": 2.558, "b": 3.587, "c": 21.802}, "sites": [["Cu", "2a", 0.25, 0.25, 0.0284], ["Cu", "2a", 0.25, 0.25, 0.1427], ["Cu", "2a", 0.25, 0.25, 0.2573], ["Cu", "2a", 0.25, 0.25, 0.3742], ["Cu", "2a", 0.25, 0.25, 0.6852], ["Cu", "2a", 0.25, 0.25, 0.7993], ["Cu", "2a", 0.25, 0.25, 0.9139], ["As", "2a", 0.25, 0.25, 0.567]], "relaxed_in": "r²SCAN+rVV10", "starting_structure": "a calculated one from the Open Quantum Materials Database"}, "ground_state": {"method": "r²SCAN+rVV10", "program": "dft", "energy_above_hull_meV_per_atom": 40, "magnetic_order": "none"}, "notes_on_the_results": {"notes": ["The plasma frequency is 7.27 eV along a, 6.40 along b and 3.41 along c, with a root mean square of 5.93. On their own k-mesh, these sums have 0.30 states per eV and atom at the Fermi level.", "The resistivity times λ is 7.13 × 10⁻¹⁶ Ω m² along a, 10.2 along b and 33.1 along c, with a harmonic mean of 11.2."]}, "run_times": {"this_property": ["r²SCAN+rVV10 single point with band energies, 9 runs (16 atoms, 216 k-points): from 19 s (bands at 443 k-points) to 93 s (bands at 320 k-points) on 16 vCPUs, summing to 6.4 min.", "BoltzTraP2, band interpolation and Boltzmann transport, 4 runs (16 atoms, 12 bands): from 12 s (90 irreducible k-points) to 18 s (1,330 irreducible k-points) on 4 vCPUs (AMD EPYC), summing to 56 s.", "Together these used 1.8 vCPU-hours."]}}